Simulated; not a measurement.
{"formula": "PbSb2O6", "space_group": "P-31m", "property": "lattice thermal conductivity", "of": {"temperature_K": 600}, "method": {"name": "the phonons' Boltzmann equation with three-phonon, four-phonon and isotope scattering, and wave-like tunnelling between branches, on forces from r²SCAN", "program": "The DFT code, phono3py 4.13 and FourPhonon 1.3, with our own scripts for the force constants", "known_error": "In our test of r²SCAN near 300 K on 44 crystals that are bonded in three dimensions, it lay typically 13% above single crystals' measured values and 50% above polycrystals', and one in ten was off by a factor of 2."}, "notes": ["The conductivity is a mean over directions, for the perfect lattice as it is at 0 K, whether or not that survives to this temperature.", "The force constants were fitted to the forces in 100 randomly displaced supercells, with Born charges found by perturbation theory with r²SCAN.", "The strongest bonds set the cubic forces' share, which says little of a loosely held atom.", "The carriers' medians are weighted by the heat that each mode carries, and that of the free path needn't be the product of the other two. These medians follow whichever modes still carry the heat, so more scattering can raise them.", "The carriers' speed along a direction is only its part that way, and the figures that name no direction are of the mean.", "Branches are counted from the lowest at each wavevector.", "The phonons' mesh has 1,089 wavevectors, and a listed mode's share of the heat is that of all its equivalent wavevectors together. The modes nearest Γ also stand for the longer waves that the mesh misses, so their shares, and those of the lowest frequencies, depend on the mesh. The four-phonon rates are sampled at random, so the lifetime and share of a mode that is scattered mostly that way can be far off.", "Tunnelling between branches is in the conductivity, and is left out of the shares of the heat and of the medians.", "Wavevectors q are in the reciprocal axes of the conventional cell.", "The vibrations are calculated without spin–orbit coupling, which can shift them with such heavy atoms.", "The remaining notes are on the crystal's structure and ground state.", "The gap in r²SCAN is typically 20 to 30% too narrow, by our tests.", "With spin–orbit coupling a gap in r²SCAN is usually too narrow, so it needn't be nearer the real one than the gap without."], "values": {"conductivity_W_per_m_K": 2.8, "conductivity_by_axis_W_per_m_K": {"a": 3.5, "b": 3.5, "c": 1.4}, "isotopically_pure_conductivity_W_per_m_K": 2.8, "conductivity_in_100_nm_grains_W_per_m_K": 2.6, "conductivity_by_axis_within_one_100_nm_grain_W_per_m_K": {"a": 3.3, "b": 3.3, "c": 1.2}, "frequency_below_which_heat_is_carried_in_100_nm_grains_cm-1": {"50%": 121, "90%": 331}, "percent_of_heat_by_the_lowest_three_branches_in_100_nm_grains": 28, "lattice_thermal_diffusivity_mm2_per_s": 1.1, "isochoric_heat_capacity_MJ_per_m3_K": 2.6, "heat_carriers": {"median_free_path_nm": 4.3, "median_speed_km_per_s": 2.2, "median_lifetime_ps": 1.6, "percent_of_heat_capacity_that_carries_half_the_heat": 5.6}, "heat_carriers_along_the_best_direction": {"median_speed_km_per_s": 1.8, "median_lifetime_ps": 1.5, "percent_of_heat_capacity_that_carries_half_the_heat": 3.2}, "heat_carriers_along_the_worst_direction": {"median_speed_km_per_s": 1.4, "median_lifetime_ps": 4.2, "percent_of_heat_capacity_that_carries_half_the_heat": 0.71}, "frequency_below_which_heat_is_carried_cm-1": {"50%": 106, "90%": 324}, "percent_of_heat_by_frequency_cm-1": {"0 to 100": 48, "100 to 200": 23, "200 to 300": 16, "300 to 400": 6, "400 to 500": 1, "500 to 600": 4, "over 600": 2}, "percent_of_heat_by_branch": {"1": 13, "2": 11, "3": 9, "4": 11, "5": 6, "6": 6, "7 to 27": 44}, "modes_that_carry_the_most_heat": [{"branch": 1, "at": "q = (1/11, 0, 1/9)", "equivalent_wavevectors": 12, "frequency_cm-1": 24, "speed_km_per_s": 2.4, "lifetime_ps": 28, "percent_of_heat": 3.6}, {"branch": 2, "at": "q = (1/11, 0, 1/9)", "equivalent_wavevectors": 12, "frequency_cm-1": 24, "speed_km_per_s": 2.7, "lifetime_ps": 18, "percent_of_heat": 2.8}, {"branch": 3, "at": "q = (1/11, 0, 0)", "equivalent_wavevectors": 6, "frequency_cm-1": 37, "speed_km_per_s": 5.4, "lifetime_ps": 7.5, "percent_of_heat": 2.6}, {"branch": 3, "at": "q = (1/11, 0, 1/9)", "equivalent_wavevectors": 12, "frequency_cm-1": 44, "speed_km_per_s": 4.5, "lifetime_ps": 5.4, "percent_of_heat": 2.4}, {"branch": 2, "at": "q = (1/11, 0, 0)", "equivalent_wavevectors": 6, "frequency_cm-1": 20, "speed_km_per_s": 3.0, "lifetime_ps": 17, "percent_of_heat": 1.7}, {"branch": 3, "at": "q = (0, 0, 1/9)", "equivalent_wavevectors": 2, "frequency_cm-1": 27, "speed_km_per_s": 3.8, "lifetime_ps": 18, "percent_of_heat": 1.2}, {"branch": 1, "at": "q = (1/11, 0, 0)", "equivalent_wavevectors": 6, "frequency_cm-1": 14, "speed_km_per_s": 1.9, "lifetime_ps": 21, "percent_of_heat": 0.9}, {"branch": 2, "at": "q = (1/11, 1/11, 0)", "equivalent_wavevectors": 6, "frequency_cm-1": 32, "speed_km_per_s": 2.5, "lifetime_ps": 13, "percent_of_heat": 0.8}], "heat_capacity_weighted_anharmonic_linewidth_percent_of_frequency": 2.7, "cubic_forces_at_classical_thermal_displacements_percent_of_harmonic": 18, "four_phonon_percent_of_heat_carrying_phonons_scattering": 19, "tunnelling_percent_of_conductivity": 12}, "structure": {"cell": {"a": 5.318, "c": 5.409}, "sites": [["Pb", "1a", 0, 0, 0], ["Sb", "2d", "1/3", "2/3", 0.5], ["O", "6k", 0.3792, 0, 0.2959]], "relaxed_in": "r²SCAN", "starting_structure": "a measured one from the Crystallography Open Database"}, "ground_state": {"method": "r²SCAN", "program": "dft", "energy_above_hull_meV_per_atom": 0, "magnetic_order": "none"}, "notes_on_the_results": {"notes": ["The conductivity would be 27% higher without four-phonon scattering, and 1% lower in the relaxation-time approximation.", "Our own correction for the longest sound waves, which phono3py's mesh samples poorly, gives 6% of the conductivity.", "The grains' walls are taken to scatter every phonon. The conductivity in grains includes 0.35 W/(m K) of tunnelling, which was calculated again with the walls' scattering added to the modes' widths. The values by axis within one grain include tunnelling.", "Tunnelling isn't calculated again for the mean values without four-phonon scattering and with one isotope of each element, but is held at 0.35 W/(m K).", "By the fitted force constants, the lowest optical mode at Γ is 74 cm⁻¹, moving the atoms mostly perpendicular to c, with 62% of its kinetic energy on Pb, 26% on Sb and 12% on O; and the lowest mode of the waves that double the cell, at L, is 42 cm⁻¹, moving the atoms mostly perpendicular to c, with 75% of its kinetic energy on Pb and 19% on Sb. A mode can be low because its atoms are heavy, so these shares needn't show which atom is held most loosely.", "A separate calculation of its harmonic spectrum, by frozen waves, found no imaginary mode at its own wavevectors."]}, "run_times": {"this_property": ["Drawing of randomly displaced supercells: 1 s on 4 vCPUs (AMD EPYC).", "r²SCAN single point, 102 runs: from 9 s (27 atoms, 2×2×2 k-mesh) to 25 s (45 atoms, 2×2×2 k-mesh) on 4 vCPUs (AMD EPYC), summing to 29 min.", "r²SCAN single point, 2 runs (45 atoms, 12 k-points): 8 to 10 s each on 16 vCPUs (AMD EPYC).", "r²SCAN DFPT permittivity and Born charges with their ground state (9 atoms, 5×5×5 k-mesh, further k-points of its own for the field's response): 10 s on 16 vCPUs (AMD EPYC).", "phono3py and FourPhonon, phonon Boltzmann transport with three-phonon scattering and randomly sampled four-phonon processes, after a fit of force constants to given forces (9 atoms, 1,089 three-phonon q-points): 11 min on 16 vCPUs (AMD EPYC).", "Together these used 5.1 vCPU-hours."]}}